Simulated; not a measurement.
{"formula": "K2NaAlP2", "space_group": "Ibam", "property": "band gap", "method": {"name": "HSE06, without phonons or spin–orbit coupling, but for the values that name the coupling", "program": "dft", "known_error": "In our tests on 150 semiconductors to which it gave 1 to 4 eV, HSE06 missed the measured gap by 0.3 eV on average, and was up to about 1 eV too narrow in ionic ones."}, "notes": ["HSE06's band edges were sought on its k-mesh, at points where the ground state's bands lie at or near their edges, and where its own levels pointed to a narrower gap. So a place that symmetry doesn't fix is usually taken from those bands, and is only rough.", "Coordinates of k are in the reciprocal axes of the conventional cell."], "structure": {"cell": {"a": 6.558, "b": 14.485, "c": 6.253}, "sites": [["K", "8j", 0.2361, 0.1764, 0], ["Na", "4a", 0, 0, 0.25], ["Al", "4b", 0.5, 0, 0.25], ["P", "8j", 0.1989, 0.4079, 0]], "relaxed_in": "r²SCAN+rVV10", "starting_structure": "a calculated one from the Materials Project"}, "values": {"band_gap_eV": 2.45, "gap_type": "indirect", "valence_top_at": "near k = (0.5, 0, 0)", "conduction_bottom_at": "Γ", "least_direct_gap_eV": 2.74, "least_direct_gap_at": "Γ", "band_gap_with_spin_orbit_eV": 2.45}, "ground_state": {"method": "r²SCAN+rVV10", "program": "dft", "energy_above_hull_meV_per_atom": 0, "band_gap_eV": 2.13, "magnetic_order": "none"}, "notes_on_the_results": {"notes": ["Spin–orbit coupling doesn't change the gap in r²SCAN on this structure, and so is taken not to change HSE06's."]}, "run_times": {"this_property": ["HSE06 single point with band energies (12 atoms, 32 k-points, bands at 7 k-points): 21 s on 16 vCPUs (AMD EPYC).", "r²SCAN single point, 2 runs (12 atoms): 6 s (32 k-points) and 9 s (128 k-points) on 4 vCPUs (AMD EPYC).", "r²SCAN single point with band energies, 3 runs (12 atoms, 32 k-points): from 5 s (bands at 7 k-points) to 9 s (bands at 60 k-points) on 4 vCPUs (AMD EPYC), summing to 20 s.", "r²SCAN+SOC single point with band energies (12 atoms, 32 k-points, with a search for the band edges over many further k-points): 13 s on 16 vCPUs (AMD EPYC).", "Together these used 11 vCPU-minutes.", "Of these, the runs added for a study of the band edges with spin–orbit coupling (methods run: r²SCAN, r²SCAN+SOC) used 5.8 vCPU-minutes.", "A calculation may also rest on runs that weren't added for it."]}}